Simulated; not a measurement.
{"formula": "Al2SbAs", "space_group": "P-4m2", "property": "point defect", "of": {"defect": "Sb on Al's site"}, "method": {"name": "DD-RSH-CAM supercell at one k-point, with the atoms relaxed from where r²SCAN+rVV10 left them after a search in PBEsol, and corrected for its size, with r²SCAN+rVV10's changes of energy in a larger supercell of 96 atoms", "program": "Our DFT code for the hybrid's energies, with VASP 6.6.1 for the search and the defect's orbitals, our DFT code for the band gap and the permittivities, and pydefect 0.10.1 for the correction", "known_error": "This sort of defect wasn't checked systematically, but donors' levels deeper than 0.1 eV were 0.4 eV from measured ones on average, and anion vacancies' 0.2 eV; those tests had no larger supercell and no relaxation in the hybrid. Those checks against measurement, and any on this hybrid's levels in the notes, took its energies from VASP, and weren't repeated with our DFT code's, which are used here."}, "notes": ["Charges from +2 to −2 were calculated, in a supercell of 48 atoms whose images lie 11.1 Å apart. There, at one mean-value k-point, away from Γ, VASP relaxed 19 defect structures with PBEsol, and then, with r²SCAN+rVV10, the best at each charge that the defect held. A relaxation stops, often at its first step in the second functional, once it is predicted to gain under 4 meV more in the first or 8 meV in the second, and that gain is counted. One that runs out of steps may have up to 50 meV left. The size correction (after Kumagai and Oba) uses a static permittivity of 11.0 to 11.2 by axis.", "Only the nearest neighbours are listed, so longer bonds may be left out.", "The remaining notes are on the crystal's structure and ground state.", "Without spin–orbit coupling, a narrow gap in r²SCAN+rVV10 of a compound of Sb, Te, Hg or Tl can be too wide as well as too narrow.", "With spin–orbit coupling a gap in r²SCAN+rVV10 is usually too narrow, so it needn't be nearer the real one than the gap without."], "structure": {"cell": {"a": 4.177, "c": 5.92}, "sites": [["Al", "2g", 0, 0.5, 0.2692], ["Sb", "1a", 0, 0, 0], ["As", "1c", 0.5, 0.5, 0.5]], "relaxed_in": "r²SCAN+rVV10", "starting_structure": "an ordered model of a disordered alloy, made by putting other elements into a structure from the Materials Project or the Crystallography Open Database and relaxing it with the learned potential PET-OMat"}, "values": {"host_band_gap_eV": 1.44, "stable_charges": [2, 1, 0], "transition_levels": [{"charges": "+2/+1", "above_valence_band_eV": 0.62, "below_conduction_band_eV": 0.82}, {"charges": "+1/0", "above_valence_band_eV": 1.0, "below_conduction_band_eV": 0.43}], "capture_of_a_carrier": {"charge_before": 2, "captures": "electron", "zero_phonon_line_eV": 0.82, "relaxation_energy_eV": 0.22, "mean_phonon_energy_meV": 24, "huang_rhys_factor": null, "classical_barrier_to_nonradiative_capture_eV": null, "emission_peak_if_radiative_eV": 0.6, "emission_width_at_300_K_eV": 0.26}}, "ground_state": {"method": "r²SCAN+rVV10", "program": "our DFT code", "energy_above_hull_meV_per_atom": 37, "magnetic_order": "none"}, "notes_on_the_results": {"notes": ["VASP then relaxed the perfect cell and five of the defect's structures in DD-RSH-CAM, on the same lattice but without dispersion forces. The perfect cell's atoms moved by up to 0.01 Å, which gained 0.00 eV, and the defect's structures were given the same moves beforehand. The valence-band top is the perfect cell's highest level, moved by r²SCAN's step from its k-point to the true top. The gap of 1.44 eV is DD-RSH-CAM's by our DFT code on r²SCAN's structure, plus the 0.02 eV by which relaxing widened it at the cell's k-point. These values leave out spin–orbit coupling, which narrows the ground state's gap by 0.17 eV. DD-RSH-CAM's share of exact exchange falls from 100% at short range to 11% at long range, which is the inverse of the crystal's electronic permittivity, and is half way between at 0.4 Å. Our DFT code then relaxed each of VASP's DD-RSH-CAM supercells further, with its own PAW files, starting from VASP's spins, and sought no other spin. The hybrid's structures, energies and forces, the potentials for its size corrections and the perfect cell's moves, gain and levels are all our DFT code's. VASP's runs give only the shapes and heights of the defect's orbitals, which decide whether a state counts, and the atoms' shares of the spin.", "With r²SCAN+rVV10, VASP also relaxed the states that are stable or nearly so in a larger supercell, of 96 atoms whose images lie 14.5 Å apart, and corrected them likewise. That changed their energies by −0.06 eV at +2, +0.03 eV at +1 and +0.18 eV at 0. DD-RSH-CAM wasn't run in that cell, and its energies at those charges are given the same changes. A still larger cell might move a level by up to as much again, either way.", "As the Fermi level rises through the gap, the defect's charge goes from +2 to +1, then 0. (+2/+1) lies 0.62 eV above the valence-band top and 0.82 eV below the conduction-band bottom. (+1/0) lies 1.00 eV above the valence-band top and 0.43 eV below the conduction-band bottom. No negative state was found to be stable in the gap (though the crossing (0/−1) lies only 0.22 eV inside the conduction band).", "Counting from the valence-band top, the study from r²SCAN+rVV10's energies, in HSE06's gap of 1.3 eV, has (+2/+1) at 0.44 eV; (+1/0) at 0.89 eV. That puts (+2/+1) 0.89 eV and (+1/0) 0.44 eV below HSE06's conduction-band bottom.", "At a charge of +2, it has 2 As at 2.66 Å and 2 Sb at 2.78 Å, where Al had 2 As at 2.50 Å and 2 Sb at 2.62 Å. At a charge of +1, with one unpaired electron and 69% of the atoms' spin on two As and one Sb, it has 2 As at 2.75 Å and 2 Sb at 2.81 Å, where Al had 2 As at 2.50 Å and 2 Sb at 2.62 Å. At a charge of 0, it has 2 As at 2.79 to 2.83 Å and 2 Sb at 2.83 Å, where Al had 2 As at 2.50 Å and 2 Sb at 2.62 Å.", "At a charge of −2 it can rearrange, but the best such structure that was found misses being stable by 0.67 eV where it comes nearest: it has 2 As at 2.80 Å, 2 Sb at 2.83 to 3.25 Å and 2 Al at 3.17 to 3.30 Å, where Al had 2 As at 2.50 Å and 2 Sb at 2.62 Å, and lies 0.9 Å off the site.", "At a charge of +2 the defect can capture an electron from the conduction-band bottom, which frees 0.82 eV. The atoms then move, and give 0.22 eV to phonons, so the emission peaks at 0.60 eV. Of that relaxation, 0.03 eV is the correction for the cell's size, mostly for the ions' polarisation beyond it. The motion and its forces are only those within the cell. By the forces that set off that motion, the phonons' mean energy is 24 meV. That makes the band 0.17 eV wide at half its height in the cold, and 0.26 eV at 300 K. The classical barrier to capture and the Huang–Rhys factor are too sensitive to the small forces that were left on the initial structure to be given. Any error in DD-RSH-CAM's gap passes into these energies. Stiff modes rule the phonons' mean energy, so a Huang–Rhys factor made from it would be a lower bound. This hybrid's light wasn't checked against measurement."]}, "run_times": {"this_property": ["Our DFT code, r²SCAN DFPT permittivity and Born charges with their ground state (4 atoms, 216 k-points, 1,000-point k-mesh for the density and further k-points of its own for the field's response): 42 s on 4 vCPUs (AMD EPYC).", "Our DFT code, RPA@r²SCAN dielectric matrix at one q-point with its ground state (4 atoms, 4 k-points, 927 empty bands, 150 eV screening cutoff): 6 s on 16 vCPUs (AMD EPYC).", "Our DFT code, DD-RSH-CAM single point (4 atoms, 245 k-points): 23 s on 16 vCPUs (AMD EPYC).", "Our DFT code, DD-RSH-CAM's screened stand-in single point with band energies (4 atoms, 245 k-points, bands at 4 k-points): 59 s on 16 vCPUs (AMD EPYC).", "Our DFT code, r²SCAN single point, 2 runs (4 atoms): 5 s (96 k-points) and 9 s (392 k-points) on 4 vCPUs (AMD EPYC).", "Our DFT code, r²SCAN single point with band energies, 3 runs (4 atoms): from 5 s (96 k-points, bands at 78 k-points) to 5 s (245 k-points, bands at 4 k-points) on 4 vCPUs (AMD EPYC), summing to 15 s.", "Our DFT code, HSE06 single point with band energies (4 atoms, 245 k-points, bands at 4 k-points): 29 s on 16 vCPUs (AMD EPYC).", "Our DFT code, r²SCAN DFPT Γ-point phonons, permittivity and Born charges with their ground state (4 atoms, 216 k-points, 1,000-point k-mesh for the density and further k-points of its own for the field's response): 54 s on 4 vCPUs (AMD EPYC).", "pydefect, finite-size charge corrections, 29 runs: 2 to 3 s each on 4 vCPUs, summing to 61 s.", "Our DFT code, DD-RSH-CAM single point of a supercell, 2 runs (48 atoms, 1 k-point): 84 s and 98 s (spin-polarised) on 4 vCPUs (Intel Xeon).", "Our DFT code, DD-RSH-CAM further relaxation of a supercell's atoms, 6 runs (48 atoms, 1 k-point, 3 steps): from 2.6 min to 16 min (spin-polarised) on 4 vCPUs (Intel Xeon), summing to 54 min.", "Its runs, timed or not, include those on the perfect crystal, and the semilocal search for the defect's structures."]}}